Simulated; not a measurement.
{"formula": "Li2Ba2SbAs", "space_group": "P-6m2", "property": "point defect", "of": {"defect": "As vacancy"}, "method": {"name": "HSE06 supercell at one k-point, with the atoms held where r²SCAN+rVV10 left them after a search in PBEsol, and corrected for its size", "program": "VASP 6.6.1, with our DFT code for the band gap and the permittivities, and pydefect 0.10.1 for the correction", "known_error": "Seven anion vacancies' levels were 0.5 eV from measured ones on average."}, "notes": ["Charges from +3 to −1 were calculated, in a supercell of 48 atoms whose images lie 9.5 Å apart. There, at one mean-value k-point, away from Γ, VASP relaxed 14 defect structures with PBEsol, and then, with r²SCAN+rVV10, the best at each charge that the defect held. A relaxation stops, often at its first step in the second functional, once it is predicted to gain under 4 meV more in the first or 8 meV in the second, and that gain is counted. One that runs out of steps may have up to 50 meV left. The size correction (after Kumagai and Oba) uses a static permittivity of 17 to 29 by axis.", "A shallow level's depth isn't the hybrid's own, since the model takes its mass and permittivity from the study in r²SCAN.", "The remaining notes are on the crystal's structure and ground state.", "Without spin–orbit coupling, a narrow gap in r²SCAN+rVV10 of a compound of Sb, Te, Hg or Tl can be too wide as well as too narrow.", "With spin–orbit coupling a gap in r²SCAN+rVV10 is usually too narrow, so it needn't be nearer the real one than the gap without."], "values": {"host_band_gap_eV": 1.34, "stable_charges": [2, 1, 0], "transition_levels": [{"charges": "+2/+1", "above_valence_band_eV": 0.47, "below_conduction_band_eV": 0.87}, {"charges": "+1/0", "above_valence_band_eV": 1.33, "below_conduction_band_eV": 0.01, "kind": "shallow donor"}]}, "structure": {"cell": {"a": 4.76, "c": 8.955}, "sites": [["Li", "1a", 0, 0, 0], ["Li", "1d", "1/3", "2/3", 0.5], ["Ba", "2i", "2/3", "1/3", 0.2402], ["Sb", "1b", 0, 0, 0.5], ["As", "1c", "1/3", "2/3", 0]], "relaxed_in": "r²SCAN+rVV10", "starting_structure": "a calculated one from the Open Quantum Materials Database"}, "ground_state": {"method": "r²SCAN+rVV10", "program": "our DFT code", "energy_above_hull_meV_per_atom": 14, "magnetic_order": "none"}, "notes_on_the_results": {"notes": ["VASP then ran HSE06 on five of the defect's structures and on the perfect cell, with the atoms held. Those are the states that were stable in r²SCAN or might become so, and the hybrid hasn't tested any other charge. The valence-band top is the perfect cell's highest level, moved by r²SCAN's step from its k-point to the true top, and the gap of 1.3 eV is HSE06's by our DFT code. These values leave out spin–orbit coupling, which narrows the ground state's gap by 0.16 eV.", "As the Fermi level rises through the gap, the defect's charge goes from +2 to +1, then 0. (+2/+1) lies 0.47 eV above the valence-band top and 0.87 eV below the conduction-band bottom. (+1/0) is shallow: no deeper state of its electron was found, and a hydrogen-like model with a calculated band mass of 0.39 free-electron masses binds it by roughly 0.013 eV. No negative state was found to be stable in the gap (though the crossing (+1/−1) lies only 0.10 eV inside the conduction band).", "Counting from the valence-band top, the study from r²SCAN+rVV10's energies, in the same gap, has (+2/+1) at 0.45 eV; (+1/0) at 1.21 eV.", "At a charge of +2, with one unpaired electron, its 3 nearest Li (at first 2.75 Å away) move about 0.4 Å outwards. At a charge of +1, its 3 nearest Li (at first 2.75 Å away) move about 0.2 Å outwards."]}, "run_times": {"this_property": ["Our DFT code, r²SCAN single point, 2 runs (6 atoms): 8 s (75 k-points) and 16 s (320 k-points) on 4 vCPUs (Intel Xeon).", "Our DFT code, r²SCAN single point with band energies, 3 runs (6 atoms): from 9 s (75 k-points, bands at 18 k-points) to 17 s (75 k-points, bands at 56 k-points) on 4 vCPUs (Intel Xeon), summing to 39 s.", "Our DFT code, HSE06 single point with band energies (6 atoms, 108 k-points, bands at 1 k-point): 53 s on 16 vCPUs (Intel Xeon).", "Our DFT code, r²SCAN DFPT Γ-point phonons, permittivity and Born charges with their ground state (6 atoms, 196 k-points, further k-points of its own for the field's response): 49 s on 16 vCPUs (Intel Xeon).", "pydefect, finite-size charge corrections, 19 runs: 1 to 4 s each on 4 vCPUs, summing to 44 s.", "Its runs, timed or not, include those on the perfect crystal, and the semilocal search for the defect's structures."]}}